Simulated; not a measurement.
{"formula": "Sr2Sn", "space_group": "Pnma", "property": "point defect", "of": {"defect": "C on Sn's site"}, "method": {"name": "DD-RSH-CAM supercell at one k-point, with the atoms held where r²SCAN left them after a search in PBEsol, and corrected for its size", "program": "VASP 6.6.1, with our DFT code for the band gap and the permittivities, and pydefect 0.10.1 for the correction"}, "notes": ["Those differ slightly, which adds to the error of any difference between the runs, and can by itself fail a check.", "Charges from +2 to −2 were calculated, in a supercell of 48 atoms whose images lie 13.2 Å apart. There, at one mean-value k-point, away from Γ, VASP relaxed 19 defect structures with PBEsol, and then, with r²SCAN, the best at each charge that the defect held. A relaxation stops, often at its first step in the second functional, once it is predicted to gain under 4 meV more in the first or 8 meV in the second, and that gain is counted. One that runs out of steps may have up to 50 meV left. The size correction (after Kumagai and Oba) uses a static permittivity of 21 to 25 by axis, from our DFT code's perturbation theory with r²SCAN. That functional gives this crystal a direct gap of only 0.52 eV, so the permittivity is a rough one, from a coarse k-mesh that avoids the points of high symmetry."], "caution": "Some of these results are doubtful; see the notes after them.", "values": {"host_band_gap_eV": 0.55, "stable_charges": [2, 0], "further_charges_may_be_stable": true, "transition_levels": [{"charges": "+2/0", "above_valence_band_eV": 0.02, "below_conduction_band_eV": 0.53}]}, "structure": {"cell": {"a": 8.462, "b": 5.377, "c": 10.102}, "sites": [["Sr", "4c", 0.0205, 0.25, 0.1793], ["Sr", "4c", 0.1544, 0.25, 0.5745], ["Sn", "4c", 0.2518, 0.25, 0.8941]], "relaxed_in": "r²SCAN", "starting_structure": "a measured one from the Crystallography Open Database"}, "ground_state": {"method": "r²SCAN", "program": "our DFT code", "energy_above_hull_meV_per_atom": 0, "magnetic_order": "none"}, "notes_on_the_results": {"notes": ["VASP then ran DD-RSH-CAM on three of the defect's structures and on the perfect cell, with the atoms held. Those are the states that were stable in r²SCAN or might become so, and the hybrid hasn't tested any other charge. The valence-band top is the perfect cell's highest level, moved by r²SCAN's step from its k-point to the true top, and the gap of 0.6 eV is DD-RSH-CAM's by our DFT code. These values leave out spin–orbit coupling, which narrows the ground state's gap by 0.02 eV. DD-RSH-CAM's share of exact exchange falls from 100% at short range to 8% at long range, which is the inverse of the crystal's electronic permittivity, and is half way between at 0.4 Å.", "As the Fermi level rises through the gap, the defect's charge goes from +2 to 0. (+2/0) lies 0.02 eV above the valence-band top and 0.53 eV below the conduction-band bottom. It takes more than one electron at once, but there the charge +1 lies 0.06 eV higher, so near that a negative U isn't shown. No negative state was found to be stable in the gap.", "Counting from the valence-band top, the study from r²SCAN's energies, in HSE06's gap of 0.6 eV, has no level in the gap.", "At a charge of 0, it has 5 Sr at 2.71 to 2.83 Å, where Sn had 9 Sr at 3.33 to 3.96 Å (of which 4 Sr are now 4.21 to 4.50 Å away), and lies 0.6 Å off the site, and one Sr atom has moved 1.1 Å towards the defect's site. At a charge of +2, with two unpaired electrons and 49% of the atoms' spin on one C, it has 1 Sn at 2.24 Å and 4 Sr at 2.67 to 2.98 Å, where Sn had 9 Sr at 3.33 to 3.96 Å (of which 5 Sr are now 5.45 to 6.09 Å away), and lies 3.4 Å off the site.", "That near the valence-band top, and at so high a charge, (+2/0) may not lie in the gap at all, given the error of the correction for the cell's size.", "Each charge's spin was chosen at a k-point that splits degenerate levels, and in PBEsol unless another came close there, so a higher one may be the true one. At a charge of +2 it has moved so far that it is really an interstitial beside a vacancy. An electron that might trap itself beside it wasn't sought. Only the nearest neighbours are listed, so longer bonds may be left out.", "The remaining notes are on the crystal's structure and ground state.", "Learned potentials relaxed some other structures of this formula and put them higher, and DFT didn't calculate them, so one may still be lower.", "At its size, the gap in r²SCAN is typically 20 to 40% too narrow, by our tests, and can be under half the real one."], "on_the_method": {"known_error": "This sort of defect wasn't checked systematically, but donors' levels deeper than 0.1 eV were 0.4 eV from measured ones on average, and anion vacancies' 0.2 eV."}}, "run_times": {"this_property": ["Our DFT code, r²SCAN DFPT permittivity and Born charges with their ground state (12 atoms, 90 k-points, further k-points of its own for the field's response): 91 s on 16 vCPUs (AMD EPYC).", "Our DFT code, RPA@r²SCAN dielectric matrix at one q-point with its ground state (12 atoms, 2 k-points, 1,917 empty bands, 150 eV screening cutoff): 81 s on 16 vCPUs (AMD EPYC).", "Our DFT code, DD-RSH-CAM single point (12 atoms, 32 k-points): 80 s on 32 vCPUs (AMD EPYC).", "Our DFT code, DD-RSH-CAM's screened stand-in single point with band energies (12 atoms, 32 k-points, bands at 2 k-points): 1.7 min on 32 vCPUs (AMD EPYC).", "Our DFT code, r²SCAN single point, 2 runs (12 atoms): 14 s (24 k-points) and 25 s (90 k-points) on 4 vCPUs (Intel Xeon).", "Our DFT code, HSE06 single point with band energies (12 atoms, 32 k-points, bands at 2 k-points): 91 s on 32 vCPUs (AMD EPYC).", "Our DFT code, r²SCAN single point with band energies (12 atoms, 54 k-points, bands at 4 k-points): 20 s on 4 vCPUs (Intel Xeon).", "Our DFT code, r²SCAN DFPT permittivity and Born charges with their ground state (12 atoms, 24 k-points): 2.7 min on 16 vCPUs (AMD EPYC).", "Our DFT code, r²SCAN DFPT Γ-point phonons with their ground state (12 atoms, 24 k-points): 6.1 min on 16 vCPUs (AMD EPYC).", "pydefect, finite-size charge corrections, 20 runs: 2 to 3 s each on 4 vCPUs, summing to 55 s.", "Its runs, timed or not, include those on the perfect crystal, and the semilocal search for the defect's structures."]}}